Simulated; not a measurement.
{"formula": "CuAl2AsSe2", "space_group": "I-4m2", "property": "lattice thermal conductivity", "of": {"temperature_K": 300}, "method": {"name": "the phonons' Boltzmann equation with three-phonon, four-phonon and isotope scattering, and wave-like tunnelling between branches, on forces from r²SCAN", "program": "The DFT code, phono3py 4.13 and FourPhonon 1.3, with our own scripts for the force constants", "known_error": "In our test of r²SCAN near 300 K on 44 crystals that are bonded in three dimensions, it lay typically 13% above single crystals' measured values and 50% above polycrystals', and one in ten was off by a factor of 2."}, "notes": ["The crystal is taken as perfectly ordered, and any mixing of its elements on one kind of site, as in a solid solution, would usually lower the conductivity, and greatly if their masses differ widely.", "The conductivity is a mean over directions, for the perfect lattice as it is at 0 K, whether or not that survives to this temperature.", "The force constants were fitted to the forces in 156 randomly displaced supercells, with Born charges found by perturbation theory with r²SCAN.", "The strongest bonds set the cubic forces' share, which says little of a loosely held atom.", "The carriers' medians are weighted by the heat that each mode carries, and that of the free path needn't be the product of the other two. These medians follow whichever modes still carry the heat, so more scattering can raise them.", "The carriers' speed along a direction is only its part that way, and the figures that name no direction are of the mean.", "Branches are counted from the lowest at each wavevector.", "The phonons' mesh has 1,734 wavevectors, and a listed mode's share of the heat is that of all its equivalent wavevectors together. The modes nearest Γ also stand for the longer waves that the mesh misses, so their shares, and those of the lowest frequencies, depend on the mesh. The four-phonon rates are sampled at random, so the lifetime and share of a mode that is scattered mostly that way can be far off.", "Tunnelling between branches is in the conductivity, and is left out of the shares of the heat and of the medians.", "The grains' walls are taken to scatter every phonon. The values by axis within one grain have the bulk crystal's tunnelling.", "Wavevectors q are in the reciprocal axes of the conventional cell.", "The remaining notes are on the crystal's structure and ground state.", "r²SCAN puts Cu's and Ag's filled d levels too high, so such a compound's gap is typically 0.6 to 1.1 eV too narrow, and can close."], "values": {"conductivity_W_per_m_K": 8.3, "conductivity_by_axis_W_per_m_K": {"a": 10, "b": 10, "c": 4.8}, "isotopically_pure_conductivity_W_per_m_K": 8.4, "conductivity_in_100_nm_grains_W_per_m_K": 4.2, "conductivity_by_axis_within_one_100_nm_grain_W_per_m_K": {"a": 5.3, "b": 5.3, "c": 1.8}, "frequency_below_which_heat_is_carried_in_100_nm_grains_cm-1": {"50%": 73, "90%": 148}, "percent_of_heat_by_the_lowest_three_branches_in_100_nm_grains": 50, "lattice_thermal_diffusivity_mm2_per_s": 4.8, "isochoric_heat_capacity_MJ_per_m3_K": 1.71, "heat_carriers": {"median_free_path_nm": 91, "median_speed_km_per_s": 2.5, "median_lifetime_ps": 33, "percent_of_heat_capacity_that_carries_half_the_heat": 0.68}, "heat_carriers_along_the_best_direction": {"median_speed_km_per_s": 2.1, "median_lifetime_ps": 28, "percent_of_heat_capacity_that_carries_half_the_heat": 0.6}, "heat_carriers_along_the_worst_direction": {"median_speed_km_per_s": 2.3, "median_lifetime_ps": 86, "percent_of_heat_capacity_that_carries_half_the_heat": 0.09}, "frequency_below_which_heat_is_carried_cm-1": {"50%": 42, "90%": 111}, "percent_of_heat_by_frequency_cm-1": {"0 to 20": 14, "20 to 40": 34, "40 to 60": 16, "60 to 80": 11, "80 to 100": 11, "100 to 120": 6, "120 to 140": 2, "140 to 160": 1, "over 160": 4}, "percent_of_heat_by_branch": {"1": 28, "2": 27, "3": 16, "4": 10, "5": 8, "6": 3, "7 to 18": 8}, "modes_that_carry_the_most_heat": [{"branch": 1, "at": "q = (1/17, 0, 0)", "equivalent_wavevectors": 4, "frequency_cm-1": 10, "speed_km_per_s": 2.1, "lifetime_ps": 820, "percent_of_heat": 5.1}, {"branch": 3, "at": "q = (1/17, 0, 0)", "equivalent_wavevectors": 4, "frequency_cm-1": 27, "speed_km_per_s": 5.2, "lifetime_ps": 130, "percent_of_heat": 4.8}, {"branch": 2, "at": "q = (1/17, 0, 0)", "equivalent_wavevectors": 4, "frequency_cm-1": 16, "speed_km_per_s": 3.2, "lifetime_ps": 280, "percent_of_heat": 4.1}, {"branch": 1, "at": "q = (1/17, 0, 1/3)", "equivalent_wavevectors": 8, "frequency_cm-1": 21, "speed_km_per_s": 2.5, "lifetime_ps": 150, "percent_of_heat": 2.8}, {"branch": 2, "at": "q = (1/17, 0, 1/3)", "equivalent_wavevectors": 8, "frequency_cm-1": 22, "speed_km_per_s": 2.6, "lifetime_ps": 130, "percent_of_heat": 2.7}, {"branch": 1, "at": "q = (1/17, 1/17, 0)", "equivalent_wavevectors": 4, "frequency_cm-1": 20, "speed_km_per_s": 3.0, "lifetime_ps": 230, "percent_of_heat": 2.6}, {"branch": 1, "at": "q = (2/17, 1/17, 1/3)", "equivalent_wavevectors": 16, "frequency_cm-1": 30, "speed_km_per_s": 2.5, "lifetime_ps": 88, "percent_of_heat": 2.4}, {"branch": 3, "at": "q = (1/17, 0, 1/3)", "equivalent_wavevectors": 8, "frequency_cm-1": 43, "speed_km_per_s": 4.9, "lifetime_ps": 29, "percent_of_heat": 2.1}], "heat_capacity_weighted_anharmonic_linewidth_percent_of_frequency": 1.4, "cubic_forces_at_classical_thermal_displacements_percent_of_harmonic": 19, "four_phonon_percent_of_heat_carrying_phonons_scattering": 16, "tunnelling_percent_of_conductivity": 1}, "structure": {"cell": {"a": 3.954, "c": 16.907}, "sites": [["Cu", "2a", 0, 0, 0], ["Al", "4e", 0, 0, 0.3344], ["As", "2c", 0, 0.5, 0.25], ["Se", "4f", 0, 0.5, 0.5819]], "relaxed_in": "r²SCAN", "starting_structure": "a calculated one, made by putting other elements into a structure from the Materials Project or the Crystallography Open Database and relaxing it with the learned potential PET-OMat"}, "ground_state": {"method": "r²SCAN", "program": "dft", "energy_above_hull_meV_per_atom": 13, "magnetic_order": "none"}, "notes_on_the_results": {"notes": ["The conductivity would be 21% higher without four-phonon scattering, and 1% lower in the relaxation-time approximation.", "Our own correction for the longest sound waves, which phono3py's mesh samples poorly, gives 13% of the conductivity.", "By the fitted force constants, the lowest optical mode at Γ is 66 cm⁻¹, moving the atoms mostly perpendicular to c, with 40% of its kinetic energy on Cu, 35% on Se, 14% on As and 11% on Al; and the lowest mode of the waves that double the cell, at the zone-boundary point q = (0, 0, 1), is 47 cm⁻¹, moving the atoms mostly perpendicular to c, with 45% of its kinetic energy on Cu, 39% on Se and 11% on As.", "A separate calculation of its harmonic spectrum, by frozen waves, found no imaginary mode at its own wavevectors."]}, "run_times": {"this_property": ["Drawing of randomly displaced supercells: 2 s on 4 vCPUs (Intel Xeon).", "r²SCAN single point, 156 runs: from 11 s (18 atoms, 12 k-points) to 40 s (30 atoms, 12 k-points) on 4 vCPUs (AMD EPYC), summing to 55 min.", "r²SCAN single point, 4 runs (30 atoms): from 16 s (20 k-points) to 21 s (3×3×3 k-mesh) on 16 vCPUs (AMD EPYC), summing to 76 s.", "r²SCAN DFPT permittivity and Born charges with their ground state (6 atoms, 243 k-points, further k-points of its own for the field's response): 20 s on 16 vCPUs (AMD EPYC).", "phono3py and FourPhonon, phonon Boltzmann transport with three-phonon scattering and randomly sampled four-phonon processes, after a fit of force constants to given forces (6 atoms, 1,734 three-phonon q-points): 2.4 min on 16 vCPUs (Intel Xeon).", "Together these used 4.7 vCPU-hours."]}}